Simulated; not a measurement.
{"formula": "AuPO4", "space_group": "I-4", "property": "orbital make-up of the electronic states", "method": {"name": "r²SCAN, with Löwdin's projections of the states", "program": "our DFT code", "known_error": "In our tests on 61 crystals, our DFT code and VASP agreed within 0.05 eV on a centre and 1 point on a share nine times in ten, but another choice of orbitals often changes a share by 10 to 60% of itself, and typically moves a centre by 0.1 eV, or by 0.3 for an early metal's d and 0.7 for a metal's p."}, "notes": ["Our DFT code projects the states on free atoms' orbitals, made orthogonal by Löwdin's method, and our own script averages over energy, so counts and shares are approximate.", "A shell's centre is the mean energy of the middle 80% of its filled states, over all its element's atoms, and its marks are the means around their 10% and 90% points. Its count includes its share of the bonds, so a formally empty shell has one too.", "What a shell has below the lowest energy that is counted, as in the 2s bands of N, O and F, is left out, so its count can be short.", "Energies are from the valence-band top, and states are counted down to −12 eV. A shell may have gaps between its marks, so its centre is a mean and needn't be a level. Weight in a distant band can pull a mark far out, and the centre too.", "The shares of the highest filled and the lowest empty state are means over any states that are degenerate with them. Those within 0.3 eV can differ, since a flatter band nearby can outweigh that state.", "The rest of the states lies in shells that aren't named, such as most elements' outer s, or in no orbital, as between the atoms. Most metals' empty p shells aren't projected on, so their neighbours' counts and shares take in part of that weight.", "These states are calculated without spin–orbit coupling, which would split Au 5d.", "The remaining notes are on the crystal's structure and ground state.", "In our tests on compounds of Rh, Ir, Pd, Pt or Au with oxygen or a halogen, the gap in r²SCAN was typically 30 to 50% narrower than HSE06's, which may itself be too wide."], "structure": {"cell": {"a": 5.915, "c": 4.277}, "sites": [["Au", "2a", 0, 0, 0], ["P", "2c", 0, 0.5, 0.25], ["O", "8g", 0.1073, 0.318, 0.0371]], "relaxed_in": "r²SCAN", "starting_structure": "a calculated one from the Open Quantum Materials Database"}, "values": {"filled_shells": {"Au 5d": {"electrons_per_atom": 8.8, "centre_eV": -3.3, "lower_mark_eV": -6.7, "upper_mark_eV": -0.8}, "P 3p": {"electrons_per_atom": 1.0, "centre_eV": -5.36, "lower_mark_eV": -7.5, "upper_mark_eV": -1.9}, "O 2p": {"electrons_per_atom": 5.0, "centre_eV": -3.23, "lower_mark_eV": -7.3, "upper_mark_eV": -0.4}}, "shares_within_0.3_eV_of_the_valence_band_top_percent": {"O 2p": 77, "Au 5d": 21, "the rest": 2}, "shares_within_0.3_eV_of_the_conduction_band_bottom_percent": {"Au 5d": 44, "O 2p": 43, "P 3p": 3, "the rest": 10}, "shares_of_the_highest_filled_state_percent": {"O 2p": 80, "Au 5d": 18, "the rest": 2}, "shares_of_the_lowest_empty_state_percent": {"Au 5d": 47, "O 2p": 39, "P 3p": 2, "the rest": 12}}, "ground_state": {"method": "r²SCAN", "program": "our DFT code", "energy_above_hull_meV_per_atom": 62, "magnetic_order": "none"}, "notes_on_the_results": {"notes": ["The remaining notes are on the crystal's structure and ground state.", "The crystal's relaxation began in space group P1 with 6 atoms in the primitive cell, and ended within 0.03 Å of the higher symmetry of space group I-4.", "The crystal lies 62 meV per atom above another structure of this formula, one from the Materials Project in space group C2/c."]}, "run_times": {"this_property": ["Our DFT code, r²SCAN single point with density of states (6 atoms, 7×7×7 k-mesh, 16×16×16 k-mesh for the density of states): 13 s on 16 vCPUs (AMD EPYC)."]}}